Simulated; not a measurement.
{"formula": "La6Au2Al", "space_group": "Immm", "property": "Mössbauer parameters", "of": {"nucleus": "197Au"}, "method": {"name": "r²SCAN", "program": "dft", "known_error": "Those of linear gold(I) were 11 to 38% too small, and those of square-planar gold(III) up to 1.9 mm/s off, most of all where the measured one is near zero."}, "notes": ["Spin–orbit coupling is left out, which can move the gradients at and beside Au. In our tests it moved some heavy elements' by next to nothing, and Bi's in Bi₂Se₃ by over half.", "The line was fitted to shifts from −1.47 to +2.45 mm/s, so one outside that range may be further off."], "caution": "The crystal's structure or ground state is in some doubt; see the notes after the results.", "values": {"sites": {"Au1": {"isomer_shift_mm_per_s": null, "quadrupole_splitting_mm_per_s": 3.49, "Vzz_1e21_V_per_m2": 32.8, "asymmetry": 0.14, "Vzz_axis": "along c"}, "Au2": {"isomer_shift_mm_per_s": null, "quadrupole_splitting_mm_per_s": -2.68, "Vzz_1e21_V_per_m2": -24.8, "asymmetry": 0.31, "Vzz_axis": "along a"}}}, "structure": {"cell": {"a": 10.574, "b": 10.026, "c": 10.788}, "sites": [["La", "8l", 0, 0.2004, 0.1574], ["La", "8m", 0.3135, 0, 0.2499], ["La", "8n", 0.3347, 0.2803, 0], ["Au", "4e", 0.1846, 0, 0], ["Au", "4i", 0, 0, 0.3623], ["Al", "2b", 0, 0.5, 0.5], ["Al", "2d", 0.5, 0, 0.5]], "relaxed_in": "r²SCAN", "starting_structure": "a guess, made by putting other elements into a known structure and scaling its cell"}, "ground_state": {"method": "r²SCAN", "program": "dft", "energy_above_hull_meV_per_atom": 66, "magnetic_order": "none"}, "notes_on_the_results": {"notes": ["The parameters are for atoms at rest. Velocities are for the γ ray of 77.3 keV. The splitting has the sign of eQVzz, for the ground level's tabulated quadrupole moment Q of +547 mb (Stone, IAEA, INDC(NDS)-0833, 2021). A site's number counts its element's sites in the structure's order.", "At Au1 the isomer shift comes out as +7.37 mm/s.", "At Au2 the isomer shift comes out as +7.43 mm/s.", "By Löwdin's projections in the DFT code, Au1's d orbitals hold 9.53 electrons, and dxy + dx²−y² − (dxz + dyz)/2 − dz² is +0.02, with z along the axis of Vzz; Au2's d orbitals hold 9.51 electrons, and dxy + dx²−y² − (dxz + dyz)/2 − dz² is −0.03, with z along the axis of Vzz. These counts move charge from anions to cations, so they compare only between sites with like neighbours, and to about 0.03 electron. A positive imbalance makes Vzz more positive, but uneven p orbitals, which aren't counted, often outweigh it.", "The isomer shift is against a source in Pt, from the density at the nucleus by a straight line that is fitted to the measured shifts of 12 sites. It misses those by nearly a fifth of their range, so the shift isn't given as a value.", "The remaining notes are on the crystal's structure and ground state.", "The crystal's relaxation moved far from the starting structure."]}, "run_times": {"this_property": ["r²SCAN single point with electric field gradients (18 atoms, 7×7×7 k-mesh): 5.3 min on 4 vCPUs (Intel Xeon).", "r²SCAN single point with electric field gradients on a coarser k-mesh as a check (18 atoms, 192 k-points): 2.8 min on 4 vCPUs (Intel Xeon).", "r²SCAN single point (18 atoms, 192 k-points): 73 s on 16 vCPUs (Intel Xeon).", "Together these used 52 vCPU-minutes."]}}